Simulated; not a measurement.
{"formula": "Ta4WC5", "space_group": "R-3m", "property": "plasma frequency and Fermi velocity", "method": {"name": "r²SCAN", "program": "The DFT code and BoltzTraP2 26.3.1", "known_error": "In our tests on 28 metals, its plasma frequencies missed the measured ones by 13% in the median and were mostly too high, most of all in the magnets Fe and FeSn, at 1.7 and 2.6 times the measured."}, "notes": ["BoltzTraP2 interpolated the bands from 1403 irreducible k-points. The sums over the Fermi surface are at 300 K, without spin–orbit coupling. The plasma frequency is Drude's, unscreened. All electrons are taken to have one mean free path λ, which isn't calculated. Correlations that make electrons heavier are left out."], "structure": {"cell": {"a": 3.141, "c": 38.456}, "sites": [["Ta", "6c", 0, 0, 0.2003], ["Ta", "6c", 0, 0, 0.3993], ["W", "3a", 0, 0, 0], ["C", "3b", 0, 0, 0.5], ["C", "6c", 0, 0, 0.0992], ["C", "6c", 0, 0, 0.3011]], "relaxed_in": "r²SCAN", "starting_structure": "a calculated one from the Alexandria database"}, "values": {"plasma_frequency_eV": 6.85, "rms_fermi_velocity_1e5_m_per_s": 7.72, "resistivity_times_mean_free_path_1e-16_ohm_m2": 8.44, "lowest_plasma_frequency_eV": 6.65, "highest_plasma_frequency_eV": 6.94, "resistivity_times_mean_free_path_along_best_axis_1e-16_ohm_m2": 8.16, "resistivity_times_mean_free_path_along_worst_axis_1e-16_ohm_m2": 9.05}, "ground_state": {"method": "r²SCAN", "program": "dft", "energy_above_hull_meV_per_atom": 94, "magnetic_order": "none"}, "notes_on_the_results": {"notes": ["The plasma frequency is 6.94 eV in the ab plane and 6.65 along c, with a root mean square of 6.85. On their own k-mesh, these sums have 0.33 states per eV and atom at the Fermi level.", "The resistivity times λ is 8.16 × 10⁻¹⁶ Ω m² in the ab plane and 9.05 along c, with a harmonic mean of 8.44."]}, "run_times": {"this_property": ["r²SCAN single point with band energies (10 atoms, 400 k-points, bands at 72 k-points): 12 s on 4 vCPUs (Intel Xeon).", "r²SCAN single point with band energies, 6 runs (10 atoms, 400 k-points): from 8 s (bands at 320 k-points) to 27 s (bands at 1,403 k-points) on 16 vCPUs, summing to 84 s.", "BoltzTraP2, band interpolation and Boltzmann transport, 4 runs (10 atoms, 10 bands): from 11 s (72 irreducible k-points) to 23 s (1,403 irreducible k-points) on 4 vCPUs (AMD EPYC), summing to 62 s.", "Together these used 27 vCPU-minutes."]}}